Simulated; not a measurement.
{"material": "amorphous SiO₂/largely crystalline HfO₂ with an oxide layer of Bi, at 3.6×10¹⁴ cations/cm²", "family": "thinner and thicker dipole layers between amorphous silica and largely crystalline hafnia", "design": {"dopant": "Bi", "codopant": null, "share": 50, "cations": 4}, "added_cations_1e14_per_cm2": {"Bi": 3.63}, "method": "Learned potentials made this structure. NEP89 quenched the two films, and PET-MAD relaxed them, and then, with every mass set to 25 u, melted the middle of the stack at 5000 K, held it at 3200 K for 4.5 ps, cooled it to 1400 K in 9 ps and then to 100 K, and relaxed it. r²SCAN at 500 eV (PAW, Γ point, dipole correction) then relaxed it for up to 12 steps, towards 0.12 eV/Å. Atoms tagged 0 stayed where the potentials put them, and those tagged 2 moved as one body. The undoped stacks' and crystalline oxides' values were calculated beforehand in the DFT code, with the same PAW files. A threshold shift is the vacuum step of a blank, which is the same stack with a layer of HfO₂, less this stack's. The blank's layer has as many cations as this one. What HSE06 adds to the blank is taken from a blank with eight. No cell was tested for whether bonds still join the silica to the hafnia.", "check_against_measurements": "At this dose the method failed its check. With La, Al and Y, mean shifts from the blank were 0.165 V off, where predicting no shift gives 0.166, though the three came out in the measured order. From the stack with no layer, which wasn't the check's zero, they were 0.05 V off. The measured values were interpolated or scaled from other doses, and the other elements and quantities are unchecked at this one. No measured shift was compared for Bi.", "limits": "There is no silicon channel, gate metal or fixed charge, and the layer was put at the interface by hand. The potentials have no explicit long-range electrostatics. PET-MAD's energies favour large dipoles more than r²SCAN's do, so it probably exaggerates differences between layers. The slab's free faces can set its gap. The melt's height is fixed by an assumed volume for each oxide, which the added thickness mostly repeats.", "note": "This is one small glass. Its step scatters from glass to glass by 0.6 to 1.2 V, depending on the layer, so only the mean of many is a prediction. A state's shares are as the DFT code divides it among the atoms, and another division would give other shares.", "zero_of_the_shifts": "The blank only adds HfO₂ to HfO₂, which should shift nothing, yet its vacuum step lies 0.21 ± 0.05 V from that of the stack with no layer, for an unknown cause. So the zero of these shifts is unsure by about that much, and those from the blank were mostly more negative than the measured ones.", "threshold_shift_of_all_cells_V": {"mean": -0.483, "standard_error": 0.069, "cells": 128, "mean_from_the_stack_with_no_layer": -0.269}, "r2SCAN": {"vacuum_step_hafnia_less_silica_eV": -1.208, "slab_gap_eV": 3.293, "highest_filled_state_shares": {"O": 0.94, "Si": 0.01, "Hf": 0.04, "Bi": 0.0}, "lowest_empty_state_shares": {"O": 0.4, "Si": 0.02, "Hf": 0.06, "Bi": 0.53}, "threshold_shift_V": -0.661, "largest_force_left_eV_per_angstrom": 0.559, "dopants": {"Bi": {"effective_coordination_number": 4.07, "oxygen_bond_angstrom": 2.206, "share_of_its_oxygens_on_Si": 0.31, "share_of_its_oxygens_on_Hf": 0.75}}, "Si_O_Si_bridges": 44, "oxygens_on_one_Si": 9, "O_O_bonds": 0}, "structure_from_the_learned_potentials": {"cell_angstrom": [10.5, 10.5, 28.0], "elements": "O O O O Si O O Si Si Si O O Si O O O O Si Si O O O O O Si Si O Si O O O O O Si Si Si O Si Si Si Si O O O O O O Si O O O O O O O O O O Si Si Si O O Si O O Si O O O Si O O O Hf O O Hf O O O Hf O O Hf O Hf Hf O O O O Hf Hf Hf O O O Hf Hf O O O O O O O Hf Hf Hf Hf O O Hf Hf O O O O Hf O O Hf Hf O Hf O Hf O O O Hf O O O O O O Hf O O O O O O Bi O Bi O Bi O O Bi O", "tags": "0100101111100111011011101001101010000000011100100110101000010000011011102121121212222122211211122112222222111111122211111211211212121212222212111111111111", "positions_angstrom": [[6.782, 2.084, 7.391], [9.605, 8.379, 10.417], [2.41, 1.189, 8.188], [6.141, 0.869, 5.151], [1.334, 6.212, 12.004], [6.708, 7.78, 6.42], [5.263, 7.584, 12.086], [10.428, 2.089, 10.833], [10.18, 5.068, 9.676], [6.535, 8.538, 11.701], [3.204, 3.535, 12.799], [4.824, 8.987, 5.272], [7.979, 6.825, 6.838], [5.17, 2.162, 11.893], [4.647, 6.188, 9.795], [0.859, 5.814, 10.512], [10.348, 5.186, 8.073], [2.388, 0.487, 9.646], [8.488, 7.425, 9.759], [9.706, 1.882, 7.794], [1.37, 1.356, 10.557], [6.084, 4.118, 18.933], [8.798, 5.846, 10.103], [5.014, 4.557, 7.588], [5.228, 0.821, 10.978], [10.426, 5.354, 6.458], [1.465, 5.712, 6.006], [2.194, 4.136, 13.933], [2.046, 9.429, 9.289], [2.702, 5.34, 8.283], [10.217, 3.508, 10.081], [10.083, 3.88, 5.901], [10.167, 2.263, 12.381], [9.359, 0.531, 8.628], [7.016, 2.098, 5.778], [4.957, 0.007, 5.879], [5.346, 5.989, 5.33], [6.513, 0.741, 8.248], [1.21, 9.049, 7.911], [5.143, 7.518, 5.939], [9.977, 2.309, 6.247], [7.027, 7.951, 10.266], [6.183, 8.102, 14.841], [1.047, 4.934, 13.015], [9.336, 6.486, 5.962], [7.905, 10.429, 8.266], [3.755, 0.428, 10.482], [2.366, 6.455, 7.156], [0.948, 1.643, 5.912], [5.917, 10.055, 11.704], [6.111, 1.216, 9.705], [7.331, 5.355, 7.027], [0.612, 7.483, 12.672], [8.602, 1.874, 5.438], [3.962, 3.708, 10.058], [1.222, 7.476, 7.702], [6.362, 3.542, 5.378], [3.753, 7.246, 6.802], [2.174, 0.802, 6.592], [4.509, 6.317, 11.421], [5.979, 4.816, 6.308], [10.334, 9.829, 8.187], [5.356, 10.391, 7.477], [4.13, 4.898, 8.904], [1.809, 9.721, 6.564], [2.958, 6.439, 11.915], [4.369, 3.562, 11.676], [3.577, 0.885, 5.772], [9.396, 0.972, 10.188], [5.172, 4.94, 12.001], [7.21, 9.275, 15.337], [8.545, 7.534, 8.157], [7.676, 5.557, 21.022], [0.694, 6.914, 17.042], [2.424, 6.676, 21.319], [2.447, 6.933, 19.066], [9.233, 4.099, 18.576], [9.426, 1.424, 21.32], [8.805, 9.424, 15.137], [7.674, 8.083, 20.83], [9.694, 4.767, 15.449], [4.174, 4.092, 22.419], [4.166, 2.836, 20.836], [5.925, 8.049, 22.782], [2.424, 1.427, 21.32], [4.589, 1.76, 17.137], [5.926, 6.675, 21.314], [4.174, 9.342, 22.417], [2.427, 5.242, 22.849], [2.435, 1.996, 19.063], [7.789, 8.534, 12.714], [0.672, 8.082, 20.833], [7.715, 8.045, 18.688], [9.886, 3.229, 14.131], [4.356, 2.935, 18.746], [5.928, 5.241, 22.842], [0.673, 2.833, 20.838], [7.754, 1.162, 17.328], [5.915, 0.245, 17.593], [5.926, 1.425, 21.319], [9.426, 2.797, 22.79], [2.422, 8.049, 22.788], [5.925, 10.489, 22.845], [2.426, 10.491, 22.846], [4.174, 0.31, 21.027], [7.674, 2.833, 20.835], [3.777, 4.542, 17.797], [9.683, 5.534, 17.208], [7.692, 2.795, 18.674], [0.454, 2.845, 18.753], [4.131, 8.243, 18.691], [3.936, 7.125, 16.817], [9.347, 9.366, 18.431], [0.675, 9.338, 22.417], [7.676, 9.337, 22.416], [9.426, 10.488, 22.847], [5.802, 9.42, 19.068], [2.465, 9.519, 18.778], [5.851, 6.906, 19.036], [9.581, 0.047, 16.748], [9.525, 6.956, 19.184], [7.676, 0.308, 21.028], [2.406, 5.692, 16.973], [7.339, 2.151, 15.312], [9.424, 8.046, 22.785], [0.687, 8.272, 18.576], [2.771, 5.193, 15.044], [7.677, 4.091, 22.415], [5.97, 1.587, 19.228], [9.424, 5.24, 22.844], [1.372, 2.964, 14.641], [0.676, 4.09, 22.422], [1.036, 4.421, 17.672], [5.924, 2.8, 22.787], [7.138, 9.102, 16.985], [0.676, 0.306, 21.027], [0.677, 5.555, 21.029], [2.424, 2.8, 22.792], [9.427, 6.674, 21.315], [4.166, 8.085, 20.833], [9.363, 1.679, 19.303], [4.174, 5.559, 21.028], [9.258, 1.638, 15.258], [0.803, 9.5, 16.788], [0.412, 1.535, 17.264], [2.387, 0.531, 17.187], [4.352, 9.556, 16.847], [4.157, 8.353, 15.109], [7.185, 3.554, 16.713], [9.811, 9.101, 12.343], [7.837, 3.258, 13.863], [6.433, 0.247, 15.198], [5.994, 5.422, 17.223], [7.899, 6.53, 17.297]]}, "structure_after_r2SCAN": {"cell_angstrom": [10.5, 10.5, 28.0], "elements": "O O O O Si O O Si Si Si O O Si O O O O Si Si O O O O O Si Si O Si O O O O O Si Si Si O Si Si Si Si O O O O O O Si O O O O O O O O O O Si Si Si O O Si O O Si O O O Si O O O Hf O O Hf O O O Hf O O Hf O Hf Hf O O O O Hf Hf Hf O O O Hf Hf O O O O O O O Hf Hf Hf Hf O O Hf Hf O O O O Hf O O Hf Hf O Hf O Hf O O O Hf O O O O O O Hf O O O O O O Bi O Bi O Bi O O Bi O", "tags": "0100101111100111011011101001101010000000011100100110101000010000011011102121121212222122211211122112222222111111122211111211211212121212222212111111111111", "positions_angstrom": [[6.782, 2.084, 7.391], [9.553, 8.323, 10.539], [2.41, 1.189, 8.188], [6.141, 0.869, 5.151], [1.334, 6.166, 12.008], [6.708, 7.78, 6.42], [5.183, 7.564, 12.079], [10.464, 2.056, 10.765], [10.168, 5.052, 9.672], [6.476, 8.492, 11.744], [3.085, 3.373, 12.563], [4.824, 8.987, 5.272], [7.979, 6.825, 6.838], [5.194, 2.136, 11.872], [4.672, 6.173, 9.786], [0.816, 5.828, 10.515], [10.348, 5.186, 8.073], [2.426, 0.458, 9.632], [8.488, 7.396, 9.776], [9.706, 1.882, 7.794], [1.4, 1.323, 10.522], [6.207, 3.059, 18.736], [8.763, 5.802, 10.074], [5.014, 4.557, 7.588], [5.255, 0.789, 10.98], [10.426, 5.354, 6.458], [1.465, 5.712, 6.006], [2.116, 3.894, 13.764], [2.073, 9.408, 9.269], [2.702, 5.34, 8.283], [10.256, 3.49, 10.057], [10.083, 3.88, 5.901], [10.209, 2.16, 12.307], [9.359, 0.531, 8.628], [7.016, 2.098, 5.778], [4.957, 0.007, 5.879], [5.346, 5.989, 5.33], [6.513, 0.741, 8.248], [1.21, 9.049, 7.911], [5.143, 7.518, 5.939], [9.977, 2.309, 6.247], [7.039, 7.914, 10.346], [6.39, 6.99, 14.714], [1.077, 4.903, 12.998], [9.336, 6.486, 5.962], [7.905, 10.429, 8.266], [3.785, 0.372, 10.486], [2.366, 6.455, 7.156], [0.948, 1.643, 5.912], [5.964, 10.036, 11.722], [6.126, 1.196, 9.709], [7.331, 5.355, 7.027], [0.712, 7.475, 12.71], [8.602, 1.874, 5.438], [4.003, 3.675, 9.999], [1.222, 7.476, 7.702], [6.362, 3.542, 5.378], [3.753, 7.246, 6.802], [2.174, 0.802, 6.592], [4.483, 6.272, 11.398], [5.979, 4.816, 6.308], [10.334, 9.829, 8.187], [5.356, 10.391, 7.477], [4.13, 4.898, 8.904], [1.809, 9.721, 6.564], [2.949, 6.398, 11.87], [4.358, 3.5, 11.612], [3.577, 0.885, 5.772], [9.398, 0.962, 10.172], [5.111, 4.895, 12.021], [7.424, 8.286, 14.826], [8.545, 7.534, 8.157], [7.858, 4.492, 20.778], [0.849, 5.963, 16.892], [2.606, 5.611, 21.075], [2.651, 5.874, 18.84], [9.416, 3.065, 18.45], [9.608, 0.36, 21.076], [9.087, 8.482, 14.782], [7.856, 7.018, 20.586], [9.631, 4.037, 15.36], [4.356, 3.028, 22.175], [4.348, 1.771, 20.592], [6.106, 6.984, 22.538], [2.606, 0.362, 21.076], [4.992, 0.834, 16.748], [6.108, 5.61, 21.07], [4.355, 8.277, 22.173], [2.609, 4.177, 22.604], [2.618, 0.909, 18.78], [7.609, 8.386, 12.926], [0.853, 7.018, 20.588], [7.871, 7.088, 18.43], [9.829, 2.456, 14.19], [4.545, 1.846, 18.457], [6.109, 4.176, 22.598], [0.854, 1.768, 20.594], [7.909, 0.205, 17.098], [6.13, -0.818, 17.26], [6.107, 0.36, 21.074], [9.607, 1.733, 22.546], [2.604, 6.984, 22.544], [6.106, 9.424, 22.601], [2.607, 9.426, 22.602], [4.356, -0.755, 20.782], [7.856, 1.768, 20.59], [3.898, 3.43, 17.512], [9.835, 4.602, 17.181], [7.859, 1.77, 18.471], [0.623, 1.8, 18.498], [4.338, 7.244, 18.484], [4.214, 6.092, 16.742], [9.526, 8.379, 18.282], [0.856, 8.273, 22.173], [7.857, 8.272, 22.171], [9.607, 9.423, 22.603], [6.081, 8.341, 18.752], [2.632, 8.49, 18.538], [6.01, 5.851, 18.846], [9.63, -0.961, 16.532], [9.707, 5.933, 18.954], [7.857, -0.757, 20.784], [2.565, 4.761, 16.94], [7.292, 1.212, 15.165], [9.606, 6.981, 22.541], [0.826, 7.322, 18.386], [2.921, 4.756, 14.908], [7.858, 3.026, 22.171], [6.126, 0.486, 18.977], [9.606, 4.175, 22.6], [1.373, 2.654, 14.437], [0.857, 3.025, 22.177], [1.168, 3.44, 17.478], [6.105, 1.736, 22.542], [7.556, 8.211, 16.615], [0.857, -0.758, 20.783], [0.859, 4.49, 20.784], [2.605, 1.735, 22.548], [9.608, 5.609, 21.071], [4.348, 7.02, 20.588], [9.552, 0.615, 19.046], [4.356, 4.494, 20.783], [9.266, 0.691, 15.024], [0.914, 8.541, 16.59], [0.538, 0.554, 16.944], [2.508, -0.521, 16.901], [4.51, 8.543, 16.631], [4.343, 7.175, 14.923], [7.453, 2.614, 16.576], [9.819, 8.99, 12.517], [7.784, 2.374, 13.776], [6.576, -0.777, 14.937], [6.147, 4.402, 17.037], [8.002, 5.539, 17.144]]}, "run_times": ["melt and quench of 2 cells with the learned potential PET-MAD, 64 runs (154 atoms): 1,754 to 5,091 s each on 4 vCPUs (AMD EPYC, Intel Xeon).", "r²SCAN relaxation, 128 runs (154 atoms): 95 to 1,143 s each on 16 vCPUs (AMD EPYC, Intel Xeon).", "HSE06 single point, 4 runs (154 atoms): 344 to 1,081 s each on 16 vCPUs (AMD EPYC, Intel Xeon)."]}